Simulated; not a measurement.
{"formula": "Cs3Tb2TmS6", "space_group": "C2/m", "property": "relaxed structure and formation energy", "method": {"name": "r²SCAN+rVV10", "program": "our DFT code"}, "notes": ["A learned potential took the relaxation's first steps, and DFT finished it. No distortion of lower symmetry was looked for, except any that an order of spins or orbitals brings, so the crystal may be unstable against one.", "The hull is built from a list of measured and predicted phases of these elements, in the same method. Most of those were relaxed by a learned potential and then loosely by DFT, which in a few left the potential's cell as it was.", "A label such as Cs1 counts that element's sites, in the structure's order.", "The formation energy is relative to bcc Cs, hcp Tb (taken without spin, though weak 5d moments would lower that metal by about 20 meV per atom in r²SCAN with 4f frozen), hcp Tm (taken without spin, though weak 5d moments would lower that metal by about 25 meV per atom in r²SCAN with 4f frozen) and orthorhombic S₈.", "Our list of phases has no other structure of this formula, so none was compared.", "Tb and Tm are calculated as trivalent, with their 4f electrons held in the core, so those moments and levels are left out. Their PAW files are pslibrary's, regenerated with an added f projector that was set by agreement with VASP.", "Holding 4f in the core leaves false steps in formation energy from one lanthanide to the next. The energy above the hull mostly cancels these steps. A frozen 4f shell overstates the lanthanides' contraction. In our r²SCAN tests against measured cells, insulators' volumes were typically 2% too large with Pr or Nd and 1 to 2% too small with Dy to Tm, against 0.5% too large with Y, La or Lu. Tm's empty 4f level may really lie below the conduction band, and narrow the gap.", "The gap in r²SCAN+rVV10 is usually too narrow, unless a real 4f level lies inside it."], "structure": {"cell": {"a": 7.011, "b": 12.141, "c": 8.351, "beta": 106.26}, "sites": [["Cs", "2a", 0, 0, 0], ["Cs", "4g", 0, 0.3324, 0], ["Tb", "4h", 0, 0.1666, 0.5], ["Tm", "2d", 0, 0.5, 0.5], ["S", "4i", 0.2324, 0, 0.6829], ["S", "8j", 0.2252, 0.3357, 0.6825]], "relaxed_in": "r²SCAN+rVV10", "before_relaxation": {"source": "a calculated one from the Alexandria database", "space_group": "C2/m", "cell": {"a": 7.103, "b": 12.304, "c": 8.405, "beta": 106.36}, "sites": [["Cs", "2a", 0, 0, 0], ["Cs", "4g", 0, 0.3325, 0], ["Tb", "4h", 0, 0.1666, 0.5], ["Tm", "2d", 0, 0.5, 0.5], ["S", "4i", 0.2315, 0, 0.6815], ["S", "8j", 0.2249, 0.3355, 0.6811]]}}, "values": {"formation_energy_eV_per_atom": -2.175, "energy_above_hull_meV_per_atom": 4, "band_gap_eV": 2.4, "gap_is_direct": false, "least_direct_gap_eV": 2.72, "density_g_per_cm3": 5.25, "volume_Å3_per_atom": 28.43, "magnetic_order_without_4f_moments": "none", "dimensions_of_bonding": 3, "is_polar": false, "nearest_neighbours_Å": {"Tm–S": 2.73, "Tb–S": 2.77, "Cs–S": 3.44}, "neighbours": {"Cs1": "6 S (4 at 3.44 and 2 at 3.48 Å)", "Cs2": "6 S (2 at 3.44, 2 at 3.45 and 2 at 3.47 Å)", "Tb": "6 S at 2.77 Å [TbS₆ octahedron, angles 84 to 95°]", "Tm": "6 S at 2.73 Å [TmS₆ octahedron, angles 86 to 94°]", "S1": "1 Tm at 2.73 Å, 2 Tb at 2.77 Å and 3 Cs (2 at 3.45 and 1 at 3.48 Å)", "S2": "1 Tm at 2.73 Å, 2 Tb at 2.77 Å and 3 Cs (2 at 3.44 and 1 at 3.47 Å)"}, "lowest_mixture_of_other_formulas": [{"formula": "CsTbS2", "space_group": "P6_3/mmc", "share_of_atoms": 0.667, "formation_energy_eV_per_atom": -2.178, "structure_is_from": "the Materials Project"}, {"formula": "CsTmS2", "space_group": "P6_3/mmc", "share_of_atoms": 0.333, "formation_energy_eV_per_atom": -2.178, "structure_is_from": "the Materials Project"}], "energy_above_that_mixture_meV_per_atom": 4}, "notes_on_the_results": {"notes": ["Through its 6 S, Tb shares edges with 3 Tb and 3 Tm. Through its 6 S, Tm shares edges with 6 Tb. That count leaves out Cs.", "No moments survive from a start with parallel spins.", "The band gap is indirect, from Γ to the zone-boundary point k = (0.5, 0.5, −0.5). The least direct gap lies at a point near k = (0.5, 0.39, −0.5). Here k is in the reciprocal axes of the conventional cell."], "on_the_method": {"known_error": "On compounds with a large volume per atom in our tests, it missed measured formation enthalpies by 0.06 eV per atom and volumes by 1.7% on average. Its competing phases and elements may have used any of our builds. Put on one zero, their energies agreed within 0.13 meV per atom in nine of ten, but about one magnetic run in fifty ended in another state."}}, "run_times": {"relaxation_and_ground_state": ["The learned potential PET-OMat, first guess at the structure, which DFT may not use (12 atoms): 9 s on 4 vCPUs (AMD EPYC).", "Our DFT code, r²SCAN+rVV10 single point (12 atoms, 30 k-points, spin-polarised): 30 s on 4 vCPUs (Intel Xeon).", "Our DFT code, r²SCAN+rVV10 single point (12 atoms, 108 k-points): 10 s on 16 vCPUs (Intel Xeon).", "Our DFT code, r²SCAN+rVV10 relaxation (12 atoms, 30 k-points, 5 steps): 11 s on 16 vCPUs (Intel Xeon).", "Our DFT code, r²SCAN+rVV10 single point with band energies, 3 runs (12 atoms, 30 k-points): from 15 s (bands at 36 k-points) to 21 s (bands at 77 k-points) on 16 vCPUs (Intel Xeon), summing to 51 s.", "Together these used 22 vCPU-minutes."]}}